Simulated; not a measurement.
{"formula": "MgZn3F8", "space_group": "Cm", "property": "Seebeck coefficient against doping and temperature", "of": {"carriers": "holes"}, "method": {"name": "Boltzmann equation at a constant relaxation time, on HSE06's bands with spin–orbit coupling, as our own script fitted them to its levels and r²SCAN's", "program": "The DFT code and BoltzTraP2 26.3.1", "known_error": "In our only tests with gaps over 1 eV in r²SCAN, on three oxides and TiCoSb, whose gaps reach 2.2 eV, it fell short of all 14 measured coefficients, typically by a third."}, "notes": ["BoltzTraP2 interpolated the bands from 192 k-points that symmetry leaves distinct, and misses further points near the edges by about 1 meV.", "Each mass is that of one parabolic band with as many holes and the same conductivity or Seebeck coefficient.", "While one sign of carrier conducts, the coefficient depends on how the relaxation time changes with energy, and not on its length. The second set of values has scattering in proportion to the density of states, which in doped crystals missed measurements by more, nearly always falling short, and sometimes had the wrong sign.", "Doping only moves the Fermi level in the static crystal's bands, which is crude at 10²¹ per cm³. Phonon drag and polarons are left out, and whether the crystal can be so doped or so heated isn't calculated.", "The remaining notes are on the crystal's structure and ground state.", "The gap of a halide in r²SCAN is typically 25 to 35% too narrow, by our tests."], "caution": "Some of these results are doubtful; see the notes after them.", "structure": {"cell": {"a": 12.755, "b": 3.901, "c": 6.671, "beta": 106.92}, "sites": [["Mg", "2a", 0, 0, 0], ["Zn", "2a", 0.1008, 0, 0.5893], ["Zn", "2a", 0.2994, 0, 0.0063], ["Zn", "2a", 0.3992, 0, 0.5939], ["F", "2a", 0.0616, 0, 0.2927], ["F", "2a", 0.1359, 0, 0.9172], ["F", "2a", 0.2637, 0, 0.6822], ["F", "2a", 0.3294, 0, 0.3028], ["F", "2a", 0.468, 0, 0.9502], ["F", "2a", 0.5605, 0, 0.5982], ["F", "2a", 0.8415, 0, 0.0003], ["F", "2a", 0.9359, 0, 0.6655]], "relaxed_in": "r²SCAN", "starting_structure": "a calculated one from the Alexandria database"}, "values": {"net_doping_per_cm3": [1e+18, 1e+19, 1e+20, 1e+21], "seebeck_coefficient_microvolt_per_K": {"300 K": [700, 501, 303, 109], "600 K": [759, 560, 362, 166], "900 K": [796, 598, 399, 203]}, "seebeck_coefficient_with_scattering_by_density_of_states_microvolt_per_K": {"300 K": [691, 492, 294, 98], "600 K": [738, 539, 340, 139], "900 K": [767, 569, 370, 170]}, "seebeck_coefficient_by_axis_microvolt_per_K": {"best conducting": {"300 K": [698, 499, 301, 106], "600 K": [753, 555, 356, 159], "900 K": [785, 586, 388, 190]}, "second": {"300 K": [702, 504, 305, 112], "600 K": [765, 566, 368, 173], "900 K": [809, 611, 413, 218]}, "third": {"300 K": [795, 597, 399, 203], "600 K": [890, 692, 493, 288], "900 K": [901, 703, 504, 298]}}, "conductivity_over_relaxation_time_1e18_per_ohm_m_s": {"300 K": [0.0073, 0.073, 0.73, 7.0], "600 K": [0.0065, 0.065, 0.65, 6.1], "900 K": [0.0055, 0.055, 0.55, 5.1]}, "conductivity_over_relaxation_time_by_axis_1e18_per_ohm_m_s": {"best conducting": {"300 K": [0.014, 0.14, 1.4, 14], "600 K": [0.013, 0.13, 1.2, 12], "900 K": [0.01, 0.1, 1.0, 9.3]}, "second": {"300 K": [0.0073, 0.073, 0.73, 7.1], "600 K": [0.0067, 0.067, 0.67, 6.4], "900 K": [0.0059, 0.059, 0.59, 5.6]}, "third": {"300 K": [0.0001, 0.001, 0.011, 0.16], "600 K": [0.00024, 0.0024, 0.024, 0.31], "900 K": [0.00035, 0.0035, 0.036, 0.4]}}, "fermi_level_below_the_valence_band_top_eV": {"300 K": [-0.16, -0.1, -0.04, 0.05], "600 K": [-0.36, -0.24, -0.12, 0.02], "900 K": [-0.58, -0.4, -0.22, -0.02]}, "conductivity_mass_in_electron_masses": {"300 K": [3.9, 3.9, 3.9, 4.1], "600 K": [4.3, 4.3, 4.4, 4.6], "900 K": [5.1, 5.1, 5.2, 5.5]}, "seebeck_mass_in_electron_masses": {"300 K": [4.9, 4.9, 4.8, 4.0], "600 K": [3.9, 3.9, 3.9, 3.5], "900 K": [3.5, 3.5, 3.5, 3.3]}, "highest_power_factor_over_relaxation_time_1e10_W_per_m_K2_s": {"300 K": 9.8, "600 K": 17, "900 K": 21}, "doping_at_that_power_factor_per_cm3": {"300 K": 5e+20, "600 K": 9e+20, "900 K": 1e+21}, "seebeck_coefficient_at_that_power_factor_microvolt_per_K": {"300 K": 172, "600 K": 179, "900 K": 203}, "gap_of_these_bands_eV": 6.56}, "ground_state": {"method": "r²SCAN", "program": "dft", "energy_above_hull_meV_per_atom": 68, "magnetic_order": "none"}, "notes_on_the_results": {"notes": ["The bands are r²SCAN's, corrected by a fit to HSE06's own levels at 43 k-points. Near the edges the fit misses a point that is left out of it by about 2 meV, on average.", "The bands have a gap of 6.56 eV, against a gap of 4.77 eV in r²SCAN with spin–orbit coupling.", "Within 0.3 eV of their top, the valence bands have maxima at the zone-boundary point k = (0.5, 0.5, −0.5) (one valley) and at the zone-boundary point k = (0.5, 0.5, −0.5) (one valley, 0.21 eV lower). Here k is in the reciprocal axes of the conventional cell. Valleys with a barrier of under 15 meV between them count as one.", "The values without an axis are for grains of all orientations side by side. In so low a symmetry the axes are the conductivity's principal ones, which are found anew at each doping and temperature. It can conduct under 5% as well along the third as it does at best, so the coefficient there is of little use.", "The highest power factor is sought among the dopings of 10¹⁷ to 10²¹ per cm³ that give the coefficient the carriers' own sign, and leave the Fermi level within 0.5 eV of the gap. At 900 K it is still rising at one of those limits."]}, "run_times": {"this_property": ["r²SCAN+SOC single point with band energies, 4 runs (12 atoms, 72 k-points): from 9 s (bands at 12 k-points) to 35 s (bands at 72 k-points) on 16 vCPUs, summing to 92 s.", "Gaussian-process model of a hybrid's correction to the bands, 3 runs: 2 s each on 4 vCPUs (AMD EPYC), summing to 6 s.", "HSE06+SOC single point with band energies, 2 runs (12 atoms, 30 k-points, light settings): 65 s (bands at 18 k-points) and 2.7 min (bands at 13 k-points) on 16 vCPUs.", "BoltzTraP2, band interpolation and Boltzmann transport (12 atoms, 20 bands, 192 irreducible k-points): 9 s on 4 vCPUs (AMD EPYC).", "BoltzTraP2, band interpolation and search for valleys (12 atoms, 20 bands, 192 irreducible k-points): 3 s on 4 vCPUs (AMD EPYC).", "Together these used 86 vCPU-minutes."]}}